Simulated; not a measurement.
{"formula": "Pt3Ga", "space_group": "P4/mbm", "property": "optical response and colour of a metal", "method": {"name": "r²SCAN", "program": "dft", "known_error": "In our tests on 21 metals, its reflectance near 633 nm missed the measured one by 4 percentage points in the median, but by 19 to 28 in copper, TiN and AuAl₂, and in an earlier test by 38 in VN."}, "notes": ["The spectrum is that of independent particles, without local fields or spin–orbit coupling. The free electrons' damping isn't calculated, but taken as 0.1 eV. The transitions between bands are smeared by 0.1 eV, and their lifetimes, which would smooth peaks and dips, are left out.", "A reflectance is a flat surface's at normal incidence, and the colour is that of its mirror reflection in daylight. They and ε are means over polarisations. The film is free-standing and has that mean ε, and the sunlight is AM1.5G. The sphere is far smaller than the wavelength, and a value for a range is a mean over photon energy.", "The lowest plasmon is taken as the first energy at which ε₁ rises through zero with an ε₂ under 2, or under 5 if that zero is sharp."], "structure": {"cell": {"a": 5.499, "c": 7.918}, "sites": [["Pt", "4e", 0, 0, 0.246], ["Pt", "4g", 0.1902, 0.6902, 0], ["Pt", "4h", 0.2717, 0.7717, 0.5], ["Ga", "4f", 0, 0.5, 0.2621]], "relaxed_in": "r²SCAN", "starting_structure": "a measured one from the Crystallography Open Database"}, "values": {"unscreened_plasma_energy_of_free_electrons_eV": 3.6, "least_unscreened_plasma_energy_over_polarisations_eV": 3.19, "polarisation_of_plasmon_and_onset": "across c", "lowest_plasmon_eV": null, "interband_onset_eV": null, "reflectance_percent": {"450 nm": 63, "550 nm": 58, "633 nm": 59, "650 nm": 59}, "permittivity_at_633_nm": {"ε1": 5.8, "ε2": 33}, "interband_ε2": {"0.5 eV": 48, "0.75 eV": 61, "1 eV": 33, "1.25 eV": 24, "1.5 eV": 28, "2 eV": 33, "3 eV": 16, "5 eV": 7.0}, "colour_CIELAB": {"L*": 82, "a*": 0, "b*": -3, "C*": 3}, "sunlight_absorbed_by_an_opaque_piece_percent": 40, "daylight_through_a_10_nm_film_percent": 13, "width_of_hyperbolic_range_eV": 0.0, "absorption_of_a_small_sphere_in_water_um2_per_um3": {"400 to 700 nm": 10, "700 to 1350 nm": 4.0}, "mean_interband_ε2_from_800_to_2500_nm": 38}, "ground_state": {"method": "r²SCAN", "program": "dft", "energy_above_hull_meV_per_atom": 0, "magnetic_order": "none"}, "notes_on_the_results": {"notes": ["The free electrons' plasma energy is 3.60 eV (3.8 across c and 3.2 along c). The plasmon is given for light polarised across c, where the crystal conducts best. That polarisation's ε₁ first rises through zero at 0.62 eV, but with an ε₂ of 55 that is too damped to count as a plasmon. That polarisation has no plasmon up to 24 eV.", "Up to 8 eV, the mean ε₂ of the transitions between bands has a local peak of 34 at 1.8 eV. For light polarised across c, the ε₂ of the transitions between bands is already over 1 at 0.3 eV, the lowest energy that is looked at, so no onset is given.", "At 633 nm, depending on the polarisation, it reflects 58% across c and 61% along c, a contrast of 3 points.", "The absorption of a small sphere of it in water has no strong, clear peak between 0.5 and 5 eV, but rises to 70 μm² per μm³ by 5 eV. The sphere's plasmon needs ε₁ near −3.5 and a small ε₂.", "From 5.89 eV to 6.76 eV, ε₁ is negative for one polarisation and positive for another, and that is the widest of several such stretches. But to count as hyperbolic it has to be larger in size than ε₂ in both, and no such range is 0.05 eV wide. Within that stretch it comes nearest at 6.39 eV, where ε is 0.36 + 6.7i across c and −0.37 + 6.8i along c."]}, "run_times": {"this_property": ["r²SCAN single point with independent-particle optics (16 atoms, 256 k-points, 133 empty bands): 56 min on 4 vCPUs (AMD EPYC)."]}}